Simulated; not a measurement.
{"formula": "Fe2(SO4)3", "space_group": "R-3", "property": "Raman spectrum", "method": {"name": "harmonic modes at Γ, from force constants by displacements in r²SCAN+U, and Raman tensors by perturbation theory in PBEsol, with Placzek's formula for a powder's areas at 532 nm and 300 K, off resonance", "program": "The DFT code, with our own scripts for the modes, their symmetries and their areas", "known_error": "In our tests on 11 magnets with a gap, ten of them with a U, half of 62 measured Raman lines were met within 1.2%, and nine in ten within 3.8%."}, "notes": ["Strongest means of largest area. Widths aren't calculated, and a narrow line may stand taller.", "At third order the DFT code takes a magnet only in a GGA without a U, whose gap is usually far too narrow, and the response may then be several times too large. So the lines' areas, the permittivity and any longitudinal frequency are unsettled, and nothing that rests on them counts as a value.", "Only a few kinds of bond are examined in naming a mode's motion, so it may also stretch others.", "Scattering by magnons is left out.", "The remaining notes are on the crystal's structure and ground state.", "In our tests on oxides, the gap in r²SCAN with a U missed measured ones by 0.5 eV on average, and was about as often too wide as too narrow.", "r²SCAN+U can choose the wrong magnetic order, or give one to a crystal that really has none."], "caution": "Some of these results are doubtful; see the notes after them.", "structure": {"cell": {"a": 8.248, "c": 22.404}, "sites": [["Fe", "6c", 0, 0, 0.1443], ["Fe", "6c", 0, 0, 0.3498], ["S", "18f", 0.0027, 0.2904, 0.7493], ["O", "18f", 0.0113, 0.8051, 0.1939], ["O", "18f", 0.0335, 0.2069, 0.0899], ["O", "18f", 0.083, 0.2258, 0.7023], ["O", "18f", 0.0829, 0.2294, 0.3995]], "relaxed_in": "r²SCAN+U (U = 2.5 eV on Fe)", "starting_structure": "a measured one from the Crystallography Open Database"}, "values": {"lines_allowed_by_symmetry": 34, "strongest_line_cm-1": null, "strongest_line_percent_of_area": null, "strongest_line_efficiency_1e-9_per_cm_per_sr": null, "total_efficiency_1e-9_per_cm_per_sr": null, "lines": [{"frequency_cm-1": 76, "symmetry": "Eg", "area_percent_of_strongest": null, "kinetic_energy_and_motion": "O 88%; turns SO₄ groups"}, {"frequency_cm-1": 114, "symmetry": "Eg", "area_percent_of_strongest": null, "kinetic_energy_and_motion": "O 71%, S 19%; shifts SO₄ groups"}, {"frequency_cm-1": 116, "symmetry": "Ag", "area_percent_of_strongest": null, "kinetic_energy_and_motion": "O 72%, Fe 28%; turns SO₄ groups"}, {"frequency_cm-1": 139, "symmetry": "Eg", "area_percent_of_strongest": null, "kinetic_energy_and_motion": "O 61%, Fe 30%"}, {"frequency_cm-1": 145, "symmetry": "Ag", "area_percent_of_strongest": null, "kinetic_energy_and_motion": "Fe 41%, O 39%, S 20%"}, {"frequency_cm-1": 155, "symmetry": "Ag", "area_percent_of_strongest": null, "kinetic_energy_and_motion": "O 54%, S 29%, Fe 17%; shifts SO₄ groups"}, {"frequency_cm-1": 160, "symmetry": "Eg", "area_percent_of_strongest": null, "kinetic_energy_and_motion": "O 45%, Fe 35%, S 19%"}, {"frequency_cm-1": 175, "symmetry": "Eg", "area_percent_of_strongest": null, "kinetic_energy_and_motion": "O 76%"}, {"frequency_cm-1": 186, "symmetry": "Ag", "area_percent_of_strongest": null, "kinetic_energy_and_motion": "O 79%, Fe 18%; turns SO₄ groups"}, {"frequency_cm-1": 206, "symmetry": "Ag", "area_percent_of_strongest": null, "kinetic_energy_and_motion": "O 85%; turns SO₄ groups"}, {"frequency_cm-1": 228, "symmetry": "Ag", "area_percent_of_strongest": null, "kinetic_energy_and_motion": "O 53%, Fe 44%"}, {"frequency_cm-1": 234, "symmetry": "Eg", "area_percent_of_strongest": null, "kinetic_energy_and_motion": "O 89%; turns SO₄ groups"}, {"frequency_cm-1": 286, "symmetry": "Ag", "area_percent_of_strongest": null, "kinetic_energy_and_motion": "O 53%, Fe 39%; stretches Fe–O"}, {"frequency_cm-1": 296, "symmetry": "Eg", "area_percent_of_strongest": null, "kinetic_energy_and_motion": "Fe 62%, O 36%"}, {"frequency_cm-1": 308, "symmetry": "Eg", "area_percent_of_strongest": null, "kinetic_energy_and_motion": "O 54%, Fe 36%; stretches Fe–O"}, {"frequency_cm-1": 309, "symmetry": "Ag", "area_percent_of_strongest": null, "kinetic_energy_and_motion": "O 79%, S 21%; shifts SO₄ groups"}, {"frequency_cm-1": 437, "symmetry": "Eg", "area_percent_of_strongest": null, "kinetic_energy_and_motion": "O 97%; bends SO₄ groups"}, {"frequency_cm-1": 451, "symmetry": "Ag", "area_percent_of_strongest": null, "kinetic_energy_and_motion": "O 99%; bends SO₄ groups"}, {"frequency_cm-1": 459, "symmetry": "Eg", "area_percent_of_strongest": null, "kinetic_energy_and_motion": "O 97%; bends SO₄ groups"}, {"frequency_cm-1": 459, "symmetry": "Ag", "area_percent_of_strongest": null, "kinetic_energy_and_motion": "O 97%; bends SO₄ groups"}, {"frequency_cm-1": 585, "symmetry": "Eg", "area_percent_of_strongest": null, "kinetic_energy_and_motion": "O 69%, S 30%; bends SO₄ groups"}, {"frequency_cm-1": 598, "symmetry": "Ag", "area_percent_of_strongest": null, "kinetic_energy_and_motion": "O 72%, S 28%; bends SO₄ groups"}, {"frequency_cm-1": 611, "symmetry": "Eg", "area_percent_of_strongest": null, "kinetic_energy_and_motion": "O 72%, S 25%; bends SO₄ groups"}, {"frequency_cm-1": 614, "symmetry": "Ag", "area_percent_of_strongest": null, "kinetic_energy_and_motion": "O 71%, S 25%; bends SO₄ groups"}, {"frequency_cm-1": 640, "symmetry": "Eg", "area_percent_of_strongest": null, "kinetic_energy_and_motion": "O 71%, S 27%; bends SO₄ groups"}, {"frequency_cm-1": 659, "symmetry": "Ag", "area_percent_of_strongest": null, "kinetic_energy_and_motion": "O 72%, S 23%; bends SO₄ groups"}, {"frequency_cm-1": 1051, "symmetry": "Eg", "area_percent_of_strongest": null, "kinetic_energy_and_motion": "O 95%; stretches S–O"}, {"frequency_cm-1": 1066, "symmetry": "Ag", "area_percent_of_strongest": null, "kinetic_energy_and_motion": "O 95%; stretches S–O"}, {"frequency_cm-1": 1070, "symmetry": "Eg", "area_percent_of_strongest": null, "kinetic_energy_and_motion": "O 62%, S 38%; stretches S–O antisymmetrically"}, {"frequency_cm-1": 1089, "symmetry": "Eg", "area_percent_of_strongest": null, "kinetic_energy_and_motion": "O 59%, S 40%; stretches S–O antisymmetrically"}, {"frequency_cm-1": 1091, "symmetry": "Ag", "area_percent_of_strongest": null, "kinetic_energy_and_motion": "O 62%, S 37%; stretches S–O antisymmetrically"}, {"frequency_cm-1": 1115, "symmetry": "Eg", "area_percent_of_strongest": null, "kinetic_energy_and_motion": "O 57%, S 42%; stretches S–O antisymmetrically"}, {"frequency_cm-1": 1118, "symmetry": "Ag", "area_percent_of_strongest": null, "kinetic_energy_and_motion": "O 58%, S 42%; stretches S–O antisymmetrically"}, {"frequency_cm-1": 1254, "symmetry": "Ag", "area_percent_of_strongest": null, "kinetic_energy_and_motion": "O 60%, S 40%; stretches S–O antisymmetrically"}], "optical_modes_by_where_symmetry_allows_them": {"Raman": "17Ag + 17Eg", "infrared": "16Au + 16Eu"}, "mean_electronic_permittivity_in_PBEsol": null}, "ground_state": {"method": "r²SCAN+U", "program": "dft", "energy_above_hull_meV_per_atom": 0, "magnetic_order": "ferrimagnetic"}, "notes_on_the_results": {"notes": ["By the unsettled areas, the line of largest area, at 1089 cm⁻¹ and of symmetry Eg, has an efficiency of 3117 × 10⁻⁹ per cm and steradian, and 15% of the area of all the lines. Together, they have 21215 × 10⁻⁹ per cm and steradian.", "The line at 1070 cm⁻¹ is 78% as strong as the strongest, so the calculation's error could make them change places.", "For the three strongest lines by the unsettled areas, the sites with at least 15% of the kinetic energy are: S (40%) and O1 (31%) in the Eg line at 1089 cm⁻¹; S (38%), O4 (29%) and O3 (17%) in the Eg line at 1070 cm⁻¹; S (42%) and O2 (32%) in the Eg line at 1115 cm⁻¹. An element's sites are numbered in the structure's order.", "With a least direct gap of only 1.20 eV in PBEsol, the Raman strengths are rough, and in our test a gap of 1.2 eV gave ZnO the wrong strongest line. They grow fast as a gap narrows, so any error in the gap shows in them, and a laser of 2.33 eV that is near the real gap, or above it, gives other strengths, by resonance.", "A separate calculation of its harmonic spectrum, by frozen waves, found no imaginary mode at its own wavevectors.", "The remaining notes are on the crystal's structure and ground state.", "Its opposed Fe moments are equal, as in an antiferromagnet, and it counts as ferrimagnetic only because no symmetry relates their sites."]}, "run_times": {"this_property": ["r²SCAN+U finite-difference Γ-point phonons with their ground state (34 atoms, 50 k-points, spin-polarised): 26 min on 16 vCPUs (AMD EPYC).", "PBEsol single point, 2 runs (34 atoms, 25 k-points, spin-polarised): 14 to 15 s each on 4 vCPUs (Intel Xeon).", "PBEsol single point (34 atoms, 98 k-points, spin-polarised): 13 s on 16 vCPUs (AMD EPYC).", "PBEsol DFPT Raman tensors and χ⁽²⁾ with their ground state (34 atoms, 3×3×3 k-mesh, 4×4×4 k-mesh for the field's response in a reduced basis, spin-polarised): 29 min on 16 vCPUs (AMD EPYC).", "PBEsol single point with band energies, 3 runs (34 atoms, 98 k-points, spin-polarised): from 17 s (bands at 30 k-points) to 92 s (bands at 46 k-points) on 16 vCPUs, summing to 2.2 min.", "Together these used 15 vCPU-hours."]}}